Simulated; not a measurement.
{"formula": "Na3NiF6", "space_group": "P2_1/c", "property": "magnetic ground state among collinear orders", "method": {"name": "r²SCAN+U (U = 2.4 eV on Ni)", "program": "dft", "known_error": "On oxides and halides with a U in our tests, it told rightly whether a magnet has a net moment or is an antiferromagnet in 158 of 184, missed measured ordered moments by 0.3 μB on average, and gave an order to 10 of 11 that really have none. Its competing phases and elements may have used any of our builds. Put on one zero, their energies agreed within 0.13 meV per atom in nine of ten, but about one magnetic run in fifty ended in another state."}, "notes": ["The moments are spins alone, and a site's is that within a sphere whose radius is about 0.4 of its atom's shortest bond.", "A label such as F2 counts that element's sites, in the structure's order.", "In our tests on five chlorides and bromides, the gap in r²SCAN with a U was up to 1.5 eV too narrow. We have tested no fluoride, whose gap may be several eV too narrow."], "caution": "Some of these results are doubtful; see the notes after them.", "values": {"magnetic_order": "ferromagnetic", "kind_of_order_is_decided_in_this_method": false, "net_moment_μB_per_formula_unit": 1.0, "magnetisation_T": 0.098, "site_moments_μB": {"Ni": 0.9, "F2": 0.07}, "list_of_orders_from_another_structure_or_filling": [{"order": "spins opposed in none of the Ni–Ni pairs at 5.37 Å and all at 5.45 Å (2.2 μB on Ni)", "energy_meV_per_magnetic_atom": -0.6}, {"order": "spins opposed in none of the Ni–Ni pairs at 5.37 Å and half at 5.45 Å (2.2 μB on Ni)", "energy_meV_per_magnetic_atom": -0.4}, {"order": "spins opposed in all of the Ni–Ni pairs at 5.37 Å and half at 5.45 Å (2.2 μB on Ni)", "energy_meV_per_magnetic_atom": -0.3}, {"order": "spins opposed in all of the Ni–Ni pairs at 5.37 Å and all at 5.45 Å (2.2 μB on Ni)", "energy_meV_per_magnetic_atom": -0.2}, {"order": "parallel spins (2.2 μB on Ni)", "energy_meV_per_magnetic_atom": 0}]}, "structure": {"cell": {"a": 5.372, "b": 5.737, "c": 9.27, "beta": 123.87}, "sites": [["Na", "2a", 0, 0, 0], ["Na", "4e", 0.2176, 0.0657, 0.7434], ["Ni", "2d", 0.5, 0, 0.5], ["F", "4e", 0.1805, 0.1723, 0.4567], ["F", "4e", 0.2421, 0.7173, 0.4205], ["F", "4e", 0.3983, 0.0557, 0.2803]], "relaxed_in": "r²SCAN+U (U = 2.4 eV on Ni)", "starting_structure": "a calculated one from the Materials Project"}, "ground_state": {"method": "r²SCAN+U", "program": "dft", "energy_above_hull_meV_per_atom": 0}, "notes_on_the_results": {"notes": ["By their coarse meshes of k-points, the list's energies can be several meV off.", "The runs in the list of orders may have had another structure, spin state or filling of the orbitals than the ground state, so their energies needn't measure the coupling of its spins.", "The lowest orders that were compared lie within 1 meV per magnetic atom of each other, so in this method the crystal would order only below about 10 K, if at all, unless other pairs of spins couple more strongly.", "The magnetic order is undecided, since the lowest states are too close to rank with confidence.", "This is the lowest state found from 15 collinear starts and from another calculation's result. The list's distances and energies, per Ni, are from rougher runs with fewer k-points, on one structure close to the final one. With the two compared states relaxed and with the full k-points, the best other state lies 0.1 meV per Ni higher. The two may differ in their structure, moments or orbitals as well as their order, so that needn't be a coupling of the spins, and the lead may be smaller. The gap depends on the order: in r²SCAN+U and on the same k-points, another state, with opposed spins and no net moment, has a gap that is 0.08 eV wider. The list leaves out further states.", "Parallel spins end 124 meV per Ni lower from a later start than from an earlier one, which may come from another structure, other moments or another filling of the orbitals.", "The electrons with a U may settle in several states, and this is the lowest that a search found in this cell.", "The search for the ground state also went on from the structure and moments of another calculation of this crystal, which had ended lower than its usual starts, and whose times aren't counted here. That calculation began from the measured structure."]}}